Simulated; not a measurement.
{"formula": "Bi2Cu2O2TeSe", "space_group": "P4mm", "property": "surface energy and band edges", "of": {"face": "(1 0 0)", "terminations": ["BiCuOTe, with BiCuOSe at 1.99 Å beneath it as cut", "BiCuOSe, with BiCuOTe at 1.99 Å beneath it as cut"]}, "method": {"name": "r²SCAN on a slab, with HSE06 for the band edges that are marked so", "program": "dft", "known_error": "In our tests on ten faces, ionisation energies were on average 0.4 eV off in HSE06 and 0.8 in r²SCAN, and up to 1.1 and 1.7 too low (MgO), and seven faces' affinities 0.3 and 0.4 eV off on average, and up to 0.9 and 1.2; the surface energy is untested."}, "notes": ["The cut breaks 5.4 Bi–O (2.32 to 2.36 Å), 5.4 Bi–Te (3.37 Å), 2.7 Cu–Se (2.48 Å) and 2.7 Cu–Te (2.67 Å) bonds per nm², besides 5.4 Bi–Se (3.31 Å) and 5.4 Cu–Cu (2.81 Å) contacts, for the two new faces together.", "The slab's two sides differ, so its energy and stress are their means, and any pair of numbers is in the order of the terminations.", "The slab is bare and stoichiometric. A learned potential (PET-OMat) chose its cut and starting positions, from which r²SCAN relaxed it, with its middle held. A reconstruction may have been missed.", "The remaining notes are on the crystal's structure and ground state.", "r²SCAN puts Cu's and Ag's filled d levels too high, so such a compound's gap is typically 0.6 to 1.1 eV too narrow, and can close.", "With spin–orbit coupling a gap in r²SCAN is usually too narrow, so it needn't be nearer the real one than the gap without."], "caution": "Some of these results are doubtful; see the notes after them.", "structure": {"cell": {"a": 3.973, "c": 9.343}, "sites": [["Bi", "1a", 0, 0, 0], ["Bi", "1b", 0.5, 0.5, 0.2642], ["Cu", "2c", 0.5, 0, 0.6536], ["O", "2c", 0.5, 0, 0.1286], ["Te", "1a", 0, 0, 0.4628], ["Se", "1b", 0.5, 0.5, 0.8128]], "relaxed_in": "r²SCAN", "starting_structure": "a calculated one from the Open Quantum Materials Database", "slab": {"atoms": 40, "thickness_A": 19.9, "surface_cell": {"a": 3.97, "b": 9.34, "gamma": 90.0}}}, "values": {"mean_surface_energy_J_per_m2": 0.42, "ionisation_energy_eV": [4.05, 4.04], "electron_affinity_eV": [3.87, 3.86], "ionisation_energy_hse06_eV": [4.28, 4.26], "electron_affinity_hse06_eV": [3.76, 3.74], "mean_tensile_surface_stress_averaged_over_directions_N_per_m": -0.3, "outer_atoms_move_out_from_slab_middle_A": [{"Bi": -0.26, "Cu": -0.57, "O": -0.08, "Te": 0.27}, {"Bi": -0.18, "Cu": -0.53, "O": -0.09, "Se": 0.03}]}, "ground_state": {"method": "r²SCAN", "program": "dft", "energy_above_hull_meV_per_atom": 24, "magnetic_order": "none"}, "notes_on_the_results": {"notes": ["The surface stress isn't converged with thickness: a thinner slab gives 0.2 N/m.", "The values leave out spin–orbit coupling, which takes the crystal's gap from 0.18 to 0.00 eV, and can move both band edges. If it inverts the bands, the real face may have states that cross the gap.", "The remaining notes are on the crystal's structure and ground state.", "Spin–orbit coupling takes the ground state's density of states at the Fermi level from 0.00 to 0.03 per eV per atom."]}, "run_times": {"this_property": ["The learned potential PET-OMat, first guess at the structure, which DFT may not use (8 atoms): 11 s on 4 vCPUs (AMD EPYC).", "The learned potential PET-OMat, screening and relaxations of candidate slabs, 3 runs (at most 128 atoms): from 38 s (1 face) to 7.5 min (13 faces) on 16 vCPUs (AMD EPYC), summing to 9.2 min.", "r²SCAN single point, 23 runs: from 16 s (24 atoms, 24 k-points, cell with vacuum) to 6.8 min (96 atoms, 42 k-points, cell with vacuum) on 16 vCPUs (AMD EPYC), summing to 43 min.", "r²SCAN single point, 10 runs: from 15 s (8 atoms, 216 k-points) to 1.7 min (8 atoms, 1,540 k-points) on 4 vCPUs (AMD EPYC), summing to 8.4 min.", "r²SCAN relaxation in a fixed cell, 14 runs (cell with vacuum): from 31 s (24 atoms, 18 k-points, 8 steps) to 14 min (96 atoms, 20 k-points, 9 steps) on 16 vCPUs, summing to 32 min.", "r²SCAN single point with band energies, 3 runs (bands at 21 k-points, cell with vacuum): from 69 s (40 atoms, 24 k-points) to 3.9 min (40 atoms, 84 k-points) on 16 vCPUs (AMD EPYC), summing to 7.7 min.", "r²SCAN single point with band energies, 2 runs (8 atoms, bands at 1 k-point): 10 s (147 k-points) and 10 s (150 k-points) on 4 vCPUs (AMD EPYC).", "HSE06 single point with band energies (8 atoms, 147 k-points, bands at 5 k-points): 24 s on 16 vCPUs (AMD EPYC).", "HSE06 single point (8 atoms, 147 k-points): 32 s on 16 vCPUs (AMD EPYC).", "HSE06 single point with band energies (8 atoms, 147 k-points, bands at 5 k-points): 1.9 min on 16 vCPUs (Intel Xeon).", "HSE06 single point, 5 runs (cell with vacuum): from 83 s (24 atoms, 10 k-points) to 7.9 min (64 atoms, 6 k-points) on 16 vCPUs (AMD EPYC), summing to 16 min.", "Together these used 30 vCPU-hours.", "These runs were for 5 cuts of its faces together."]}}